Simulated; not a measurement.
{"formula": "Sc2Zr8O19", "space_group": "P-4m2", "property": "large polarons", "method": {"name": "r²SCAN, by Fröhlich's model and Feynman's solution of it, from the band masses, the Born charges and the vibrations at Γ", "program": "dft", "known_error": "In our tests on six simple semiconductors and halides, the electrons' coupling lay within 20% of the value that follows from measurements in five (listed by Devreese, arXiv:cond-mat/0004497) and was half of it in CuCl (whose measured phonon we took from memory), and holes, edges of d or f bands and compounds of Pb, Bi or Po weren't tested."}, "notes": ["Masses are in electron masses, at the polar phonons' energy from each band edge, and α is the Fröhlich coupling. The model leaves out short-range forces, which can trap a carrier whatever its α.", "Here k is in the reciprocal vectors of the cell that is given.", "The remaining notes are on the crystal's structure and ground state.", "The gap in r²SCAN is typically 20 to 30% too narrow, by our tests."], "values": {"electron_frohlich_coupling": null, "electron_polaron_binding_meV": null, "electron_polaron_mass_m_e": null, "hole_frohlich_coupling": 5.66, "hole_polaron_binding_meV": null, "hole_polaron_mass_m_e": null, "mean_longitudinal_polar_phonon_meV": 71}, "structure": {"cell": {"a": 3.597, "c": 25.477}, "sites": [["Sc", "2g", 0, 0.5, 0.4479], ["Zr", "2g", 0, 0.5, 0.05], ["Zr", "2g", 0, 0.5, 0.2519], ["Zr", "2g", 0, 0.5, 0.6458], ["Zr", "2g", 0, 0.5, 0.8495], ["O", "1a", 0, 0, 0], ["O", "1b", 0.5, 0.5, 0], ["O", "1c", 0.5, 0.5, 0.5], ["O", "2e", 0, 0, 0.1048], ["O", "2e", 0, 0, 0.2091], ["O", "2e", 0, 0, 0.313], ["O", "2e", 0, 0, 0.4172], ["O", "2f", 0.5, 0.5, 0.0962], ["O", "2f", 0.5, 0.5, 0.1939], ["O", "2f", 0.5, 0.5, 0.2934], ["O", "2f", 0.5, 0.5, 0.3942]], "relaxed_in": "r²SCAN", "starting_structure": "a calculated one from the Alexandria database"}, "ground_state": {"method": "r²SCAN", "program": "dft", "energy_above_hull_meV_per_atom": 77, "magnetic_order": "none"}, "notes_on_the_results": {"notes": ["ε∞ is 5.01 and ε₀ is 46.1, and 1/ε∞ − 1/ε₀, as a mean over directions, is 0.176. The longitudinal polar modes that screen most lie between 38 and 91 meV.", "Electrons, at A: by our interpolation, one of their bands is flat, or curves the other way, in some direction, so no mass is given, and the model isn't applied.", "Holes, at a point near k = (0.11, 0, 0): the conductivity mass is 7.0, and α uses ⟨√m⟩² = 5.0. Summed over the polar modes, α is 5.66, and with a mean phonon of 71 meV the length √(ħ/2mω) is 3.3 Å. The polaron is bound by 443 meV, and its mass is 45. With the band's anisotropy, the coupling adds to the polaron's mass, to first order, as α = 6.31 would in a round band. By direction and band, the masses run from about 2.5 to 9.0 or more, so one mass stands for them only roughly. The polaron's binding and mass count as no value, since so strongly coupled a carrier may well trap itself and hop, which a large polaron's model doesn't describe.", "Each band within 0.12 eV of an edge is calculated out to 0.4 Å⁻¹ from it, and interpolated smoothly between the calculated directions. The conductivity mass is from the carriers' mean squared speed in those bands, by Boltzmann's weights. Their kT is set to two fifths of the phonons' energy, so that a parabolic band's current would be carried at that energy.", "For the coupling and the range of masses, a band is taken as a parabola in each direction, which understates α and the polaron's mass where it flattens further out. Where it doesn't reach the phonons' energy, the parabola is fitted where it comes nearest to that, and is rough. In the coupling, a split-off band counts by its Boltzmann factor at 300 K, or is left out if it's over 0.04 eV away and flat in some direction. A polaron's mass is the conductivity mass times the factor that Feynman's whole solution gives for the ellipsoid that best fits its band."]}, "run_times": {"this_property": ["r²SCAN DFPT Γ-point phonons, permittivity and Born charges with their ground state (29 atoms, 49 k-points, further k-points of its own for the field's response): 5.7 min on 4 vCPUs (AMD EPYC).", "r²SCAN DFPT Γ-point phonons with their ground state (29 atoms, 98 k-points): 2.2 min on 16 vCPUs (AMD EPYC).", "r²SCAN single point with band energies, 2 runs (29 atoms, 49 k-points): 13 s (bands at 49 k-points) and 20 s (bands at 99 k-points) on 16 vCPUs (AMD EPYC).", "r²SCAN single point with band energies, 2 runs (29 atoms, 49 k-points): 10 s (bands at 1 k-point) and 27 s (bands at 12 k-points) on 4 vCPUs (Intel Xeon).", "r²SCAN single point with band energies (29 atoms, 49 k-points, bands at 169 k-points): 8.9 min on 4 vCPUs (Intel Xeon).", "Together these used 1.7 vCPU-hours."]}}